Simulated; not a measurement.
{"formula": "Ni5AsSe2", "space_group": "I4/mmm", "property": "relaxed structure and formation energy", "method": {"name": "r²SCAN+rVV10", "program": "dft", "known_error": "On layered crystals in our tests, it missed measured formation enthalpies by 0.08 eV per atom and volumes by 1.9% on average. Its competing phases and elements may have used any of our builds. Put on one zero, their energies agreed within 0.13 meV per atom in nine of ten, but about one magnetic run in fifty ended in another state."}, "notes": ["A learned potential took the relaxation's first steps, and DFT finished it. No distortion of lower symmetry was looked for, except any that an order of spins or orbitals brings, so the crystal may be unstable against one.", "The hull is built from a list of measured and predicted phases of these elements, in the same method. Most of those were relaxed by a learned potential and then loosely by DFT, which in a few left the potential's cell as it was.", "In our tests the cohesive energies of 22 transition metals missed by 0.4 eV per atom on average, and a compound carries its elements' errors in proportion.", "The states at the Fermi level are averaged over about 0.1 eV.", "A label such as Ni1 counts that element's sites, in the structure's order.", "The formation energy is relative to ferromagnetic fcc Ni, grey As and trigonal Se.", "Our list of phases has no other structure of this formula, so none was compared."], "caution": "Some of these results are doubtful; see the notes after them.", "structure": {"cell": {"a": 3.619, "c": 17.586}, "sites": [["Ni", "2a", 0, 0, 0], ["Ni", "8g", 0, 0.5, 0.0965], ["As", "2b", 0, 0, 0.5], ["Se", "4e", 0, 0, 0.1789]], "relaxed_in": "r²SCAN+rVV10", "before_relaxation": {"source": "a calculated one from the Alexandria database", "space_group": "I4/mmm", "cell": {"a": 3.695, "c": 18.156}, "sites": [["Ni", "2a", 0, 0, 0], ["Ni", "8g", 0, 0.5, 0.0941], ["As", "2b", 0, 0, 0.5], ["Se", "4e", 0, 0, 0.1729]]}}, "values": {"formation_energy_eV_per_atom": -0.261, "energy_above_hull_meV_per_atom": 23, "cohesive_energy_eV_per_atom": 4.39, "band_gap_eV": 0.0, "states_at_fermi_level_per_eV_per_atom": 0.71, "unenhanced_sommerfeld_coefficient_mJ_per_K2_per_mol_of_atoms": 1.66, "density_g_per_cm3": 7.59, "volume_Å3_per_atom": 14.39, "magnetic_order": "ferromagnetic", "kind_of_order_is_decided_in_this_method": false, "net_moment_μB_per_formula_unit": 0.86, "dimensions_of_bonding": 2, "is_polar": false, "nearest_neighbours_Å": {"Ni–Se": 2.32, "Ni–As": 2.48, "Ni–Ni": 2.48}, "neighbours": {"Ni1": "8 Ni at 2.48 Å and 4 As at 2.56 Å", "Ni2": "2 Se at 2.32 Å, 6 Ni (2 at 2.48 and 4 at 2.56 Å) and 2 As at 2.48 Å [NiSe₂As₂ tetrahedron, angles 94 to 115°]", "As": "12 Ni (8 at 2.48 and 4 at 2.56 Å)", "Se": "4 Ni at 2.32 Å"}, "lowest_mixture_of_other_formulas": [{"formula": "Ni12As5", "space_group": "I4/m", "share_of_atoms": 0.425, "formation_energy_eV_per_atom": -0.238, "structure_is_by_analogy": true}, {"formula": "Ni3Se2", "space_group": "R32", "share_of_atoms": 0.375, "formation_energy_eV_per_atom": -0.295, "structure_is_from": "the Materials Project"}, {"formula": "NiSe", "space_group": "P6_3/mmc", "share_of_atoms": 0.2, "formation_energy_eV_per_atom": -0.36, "structure_is_from": "the Materials Project"}], "energy_above_that_mixture_meV_per_atom": 23}, "notes_on_the_results": {"notes": ["Through its 4 As, Ni1 shares edges with 12 Ni, and corners with 20 Ni (Ni–As–Ni 121 to 180°). Through its 2 As and 2 Se, Ni2 shares edges with 7 Ni, and corners with 14 Ni (Ni–Se/As–Ni 94 to 180°).", "The strongest bonds, judged by their lengths, form layers, and the shortest contact between those is Se–Se at 3.58 Å.", "The relaxed crystal is itself among the listed phases, one from Alexandria.", "The magnetic order is undecided, since the lowest states are too close to rank with confidence. DFT often gives a metal weak moments that the real one lacks, so this one's may not be real."]}, "run_times": {"relaxation_and_ground_state": ["The learned potential PET-OMat, first guess at the structure, which DFT may not use (8 atoms): 13 s on 4 vCPUs (AMD EPYC).", "r²SCAN+rVV10 single point, 7 runs (8 atoms): from 8 s (288 k-points, light settings) to 29 s (288 k-points, spin-polarised, light settings) on 4 vCPUs (AMD EPYC), summing to 2.4 min.", "r²SCAN+rVV10 single point, 8 runs (16 atoms, 144 k-points, spin-polarised, light settings): 10 to 28 s each on 16 vCPUs (AMD EPYC), summing to 2.4 min.", "r²SCAN+rVV10 relaxation, 5 runs: from 10 s (8 atoms, 784 k-points, 7 steps) to 29 s (16 atoms, 392 k-points, spin-polarised, 4 steps) on 16 vCPUs (AMD EPYC), summing to 1.8 min.", "r²SCAN+rVV10 single point with band energies (8 atoms, 784 k-points, bands at 184 k-points, spin-polarised): 19 s on 16 vCPUs (AMD EPYC).", "Together these used 81 vCPU-minutes."]}}